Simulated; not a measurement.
{"formula": "MoNi2Pt6", "space_group": "C2/m", "property": "orbital make-up of the electronic states", "method": {"name": "r²SCAN, with Löwdin's projections of the states", "program": "our DFT code", "known_error": "In our tests on 61 crystals, our DFT code and VASP agreed within 0.05 eV on a centre and 1 point on a share nine times in ten, but another choice of orbitals often changes a share by 10 to 60% of itself, and typically moves a centre by 0.1 eV, or by 0.3 for an early metal's d and 0.7 for a metal's p."}, "notes": ["Our DFT code projects the states on free atoms' orbitals, made orthogonal by Löwdin's method, and our own script averages over energy, so counts and shares are approximate.", "A shell's centre is the mean energy of the middle 80% of its filled states, over all its element's atoms, and its marks are the means around their 10% and 90% points. Its count includes its share of the bonds, so a formally empty shell has one too.", "Energies are from the Fermi level, and states are counted down to −12 eV, or −17 for Mo 4d. A shell may have gaps between its marks, so its centre is a mean and needn't be a level. Weight in a distant band can pull a mark far out, and the centre too.", "Densities of states are of both spins, and are converged to about 5%, except beside narrow peaks and in dips. Those at the Fermi level are averaged over about 0.1 eV, so beside a steep edge they take in its tail.", "The rest of the states lies in shells that aren't named, such as most elements' outer s, or in no orbital, as between the atoms. Most metals' empty p shells aren't projected on, so their neighbours' counts and shares take in part of that weight.", "These states are calculated without spin–orbit coupling, which would split Pt 5d."], "structure": {"cell": {"a": 8.628, "b": 3.827, "c": 8.2, "beta": 108.62}, "sites": [["Mo", "2a", 0, 0, 0], ["Ni", "4i", 0.3416, 0, 0.7859], ["Pt", "4i", 0.002, 0, 0.678], ["Pt", "4i", 0.3319, 0, 0.4444], ["Pt", "4i", 0.3341, 0, 0.1061]], "relaxed_in": "r²SCAN", "starting_structure": "a calculated one from the Alexandria database"}, "values": {"filled_shells": {"Mo 4d": {"electrons_per_atom": 5.1, "centre_eV": -3.67, "lower_mark_eV": -6.5, "upper_mark_eV": -0.9}, "Ni 3d": {"electrons_per_atom": 8.8, "centre_eV": -1.6, "lower_mark_eV": -3.8, "upper_mark_eV": -0.5}, "Pt 5d": {"electrons_per_atom": 8.9, "centre_eV": -3.89, "lower_mark_eV": -6.4, "upper_mark_eV": -1.1}}, "states_at_the_fermi_level_per_eV_per_atom": 0.87, "mean_states_per_eV_per_atom_in_ranges_from_the_fermi_level": {"−1.5 to 0 eV": 1.36, "−0.3 to 0 eV": 0.99, "0 to 0.3 eV": 0.88, "0 to 1.5 eV": 0.77}, "shares_at_the_fermi_level_percent": {"Pt 5d": 57, "Ni 3d": 23, "Mo 4d": 12, "the rest": 8}, "states_at_the_fermi_level_per_eV_per_atom_of_its_element": {"Mo 4d": 0.9, "Ni 3d": 0.91, "Pt 5d": 0.75}}, "ground_state": {"method": "r²SCAN", "program": "our DFT code", "energy_above_hull_meV_per_atom": 40, "magnetic_order": "none"}, "notes_on_the_results": {"notes": ["Within 1.5 eV of the Fermi level the density of states, per eV and atom and averaged over about 0.1 eV, is highest (1.64) at −1.15 eV. Within 1.5 eV of the Fermi level it is lowest (0.45) at the upper end of that range."]}, "run_times": {"this_property": ["Our DFT code, r²SCAN single point with density of states (9 atoms, 11×11×11 k-mesh, 20×20×20 k-mesh for the density of states): 1.9 min on 16 vCPUs (AMD EPYC)."]}}